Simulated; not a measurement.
{"formula": "BiCoF5", "space_group": "C2/c", "property": "phonon spectrum", "method": {"name": "harmonic phonons by finite displacements in r²SCAN+U", "program": "Our DFT code for the forces and phonopy 4.13 for the interpolation, with our own scripts for the force constants and sums", "known_error": "In our tests of r²SCAN, 11 of 136 crystals with a measured structure had an imaginary mode, and in 7 crystals whose lowest mode was at 20i to 73i cm⁻¹, VASP's lay within 9 cm⁻¹ of it."}, "notes": ["The force constants are from frozen waves at 6 distinct wavevectors, on a superlattice that is at least 11 Å across.", "The LO–TO splitting is from Born charges and ε∞ found by perturbation theory in our DFT code with PBEsol+U, on the crystal as relaxed in PBEsol+U, with a U of 3.32 eV on Co, so the longitudinal modes and the highest frequency are less sure than the rest.", "The optical frequencies at Γ are without the shift of the longitudinal modes.", "The zone's boundary is listed only where a wave doubles the cell.", "The dispersion's lines are in the reciprocal axes of the conventional cell, and run from Γ up to the wave that doubles the primitive cell. A point with * is interpolated, which is least sure for the lowest branches, and can make a real mode imaginary. At ζ = 0 the longitudinal modes have their shift for that direction.", "A negative frequency is an imaginary one.", "Wavevectors q are in the reciprocal axes of the conventional cell.", "The vibrations are calculated without spin–orbit coupling, which can shift them with such heavy atoms.", "The remaining notes are on the crystal's structure and ground state.", "In our tests on five chlorides and bromides, the gap in r²SCAN with a U was up to 1.5 eV too narrow. We have tested no fluoride, whose gap may be several eV too narrow.", "With spin–orbit coupling a gap in r²SCAN+U is usually too narrow, so it needn't be nearer the real one than the gap without.", "r²SCAN+U can choose the wrong magnetic order, or give one to a crystal that really has none."], "caution": "Some of these results are doubtful; see the notes after them.", "structure": {"cell": {"a": 9.206, "b": 6.757, "c": 7.74, "beta": 114.67}, "sites": [["Bi", "4e", 0, 0.4462, 0.25], ["Co", "4a", 0, 0, 0], ["F", "4e", 0, 0.0985, 0.25], ["F", "8f", 0.0083, 0.307, 0.9645], ["F", "8f", 0.2361, 0.0186, 0.6228]], "relaxed_in": "r²SCAN+U (U = 2.3 eV on Co)", "starting_structure": "a calculated one from the Alexandria database"}, "values": {"has_imaginary_modes": true, "most_imaginary_frequency_cm-1": -17, "most_imaginary_at": "q = (1, 0, 0)", "highest_frequency_cm-1": 573, "optical_frequencies_at_gamma_cm-1": [10, 29, 46, 75, 82, 83, 89, 107, 113, 120, 128, 147, 157, 167, 168, 169, 175, 186, 191, 200, 209, 219, 225, 232, 248, 248, 268, 271, 297, 308, 314, 340, 358, 395, 397, 428, 497, 516, 520], "highest_longitudinal_frequency_at_gamma_cm-1": 562, "frequencies_at_zone_boundary_cm-1": {"q = (1, 0, 0)": [-17, 16, 31, 47, 53, 55, 93, 96, 100, 100, 108, 110, 118, 118, 131, 147, 152, 159, 164, 169, 172, 198, 202, 202, 218, 226, 231, 260, 271, 274, 295, 296, 308, 314, 339, 398, 402, 411, 428, 497, 519, 538], "q = (1/2, 1/2, 0)": [15, 43, 48, 49, 70, 77, 87, 89, 92, 101, 106, 110, 115, 124, 135, 136, 147, 153, 160, 162, 189, 194, 195, 209, 216, 224, 244, 252, 256, 264, 279, 280, 320, 347, 366, 394, 398, 425, 437, 487, 527, 539], "q = (1/2, 1/2, 1/2)": [37, 59, 61, 69, 71, 76, 76, 82, 93, 98, 99, 106, 114, 118, 146, 153, 158, 164, 173, 177, 180, 189, 196, 197, 217, 218, 249, 252, 256, 258, 292, 300, 336, 342, 358, 368, 395, 398, 461, 492, 521, 536], "q = (1, 0, 1/2)": [38, 38, 64, 64, 80, 80, 88, 88, 97, 97, 112, 112, 122, 122, 146, 146, 152, 152, 161, 161, 174, 174, 219, 219, 234, 234, 247, 247, 269, 269, 273, 273, 330, 330, 370, 370, 387, 387, 468, 468, 538, 538], "q = (0, 0, 1/2)": [40, 40, 53, 53, 60, 60, 75, 75, 87, 87, 106, 106, 128, 128, 150, 150, 171, 171, 173, 173, 197, 197, 222, 222, 226, 226, 239, 239, 264, 264, 274, 274, 331, 331, 375, 375, 381, 381, 496, 496, 521, 521]}, "dispersion_cm-1": {"(ζ, 0, 0)": {"ζ = 0": [0, 0, 0, 10, 29, 46, 75, 82, 83, 89, 107, 113, 120, 128, 147, 159, 167, 169, 170, 186, 191, 192, 200, 209, 219, 225, 232, 248, 249, 268, 271, 297, 308, 314, 340, 358, 395, 428, 497, 516, 520, 562], "ζ = 1/2*": [22, 24, 28, 58, 59, 62, 73, 79, 91, 94, 97, 104, 121, 127, 151, 158, 158, 159, 168, 172, 178, 199, 202, 205, 219, 228, 247, 252, 256, 271, 271, 297, 309, 315, 361, 375, 403, 429, 439, 466, 538, 570], "ζ = 1": [-17, 16, 31, 47, 53, 55, 93, 96, 100, 100, 108, 110, 118, 118, 131, 147, 152, 159, 164, 169, 172, 198, 202, 202, 218, 226, 231, 260, 271, 274, 295, 296, 308, 314, 339, 398, 402, 411, 428, 497, 519, 538]}, "(0, ζ, 0)": {"ζ = 0": [0, 0, 0, 10, 29, 46, 75, 83, 84, 89, 107, 113, 120, 138, 147, 157, 167, 168, 169, 175, 186, 192, 200, 209, 219, 225, 232, 249, 253, 268, 283, 308, 314, 340, 358, 388, 397, 428, 436, 497, 516, 524], "ζ = 1/2*": [11, 43, 52, 53, 60, 66, 78, 95, 100, 105, 109, 113, 115, 120, 128, 143, 144, 151, 162, 173, 183, 189, 193, 198, 213, 226, 227, 251, 277, 279, 281, 296, 331, 337, 347, 383, 403, 438, 441, 479, 512, 539], "ζ = 1": [-17, 16, 31, 47, 53, 55, 93, 96, 100, 100, 108, 110, 118, 118, 131, 147, 152, 159, 164, 169, 172, 198, 202, 202, 218, 226, 231, 260, 271, 274, 295, 296, 308, 314, 339, 398, 402, 411, 428, 497, 519, 538]}, "(0, 0, ζ)": {"ζ = 0": [0, 0, 0, 10, 29, 46, 76, 82, 89, 103, 113, 113, 120, 128, 147, 160, 167, 169, 172, 186, 191, 200, 208, 209, 225, 232, 248, 248, 268, 268, 271, 297, 308, 334, 340, 358, 395, 419, 489, 497, 516, 520], "ζ = 1/4*": [26, 30, 34, 38, 45, 52, 76, 81, 86, 97, 104, 119, 122, 125, 141, 163, 169, 172, 178, 179, 182, 207, 207, 214, 225, 235, 242, 246, 263, 269, 274, 281, 324, 333, 348, 364, 391, 407, 491, 497, 518, 520], "ζ = 1/2": [40, 40, 53, 53, 60, 60, 75, 75, 87, 87, 106, 106, 128, 128, 150, 150, 171, 171, 173, 173, 197, 197, 222, 222, 226, 226, 239, 239, 264, 264, 274, 274, 331, 331, 375, 375, 381, 381, 496, 496, 521, 521]}}, "density_of_states": {"bin_width_cm-1": 40, "percent_of_modes": [3, 12, 15, 10, 13, 9, 9, 5, 5, 6, 3, 3, 2, 4, 0], "percent_imaginary": "<0.1"}, "mean_frequency_cm-1": null, "zero_point_energy_meV_per_atom": null, "vibrational_entropy_J_per_K_mol_atoms": null, "isochoric_heat_capacity_J_per_K_mol_atoms": null}, "ground_state": {"method": "r²SCAN+U", "program": "our DFT code", "energy_above_hull_meV_per_atom": 65, "magnetic_order": "antiferromagnetic"}, "notes_on_the_results": {"notes": ["There are imaginary modes at 1 of the 6 wavevectors that were calculated. The lowest calculated mode is 17i cm⁻¹ at the zone-boundary point q = (1, 0, 0). It has 48% of its kinetic energy on F, 29% on Co and 23% on Bi, and moves the atoms mostly along c. F moves furthest. So the crystal would probably distort at 0 K, unless zero-point motion prevents it. Heat can make such a structure stable, which harmonic phonons can't show.", "The sums over the modes don't count as values, since they need every mode to be real. With every imaginary mode taken as a real one of the same size, the sums over the zone give a mean frequency of 216 cm⁻¹, a zero-point energy of 40.2 meV per atom, and at 298 K an entropy of 31.1 and a heat capacity of 22.2 J/(K·mol of atoms).", "The forces are those of its calculated antiferromagnetic order at 0 K."]}, "run_times": {"this_property": ["Our DFT code, r²SCAN+U single point, 108 runs (spin-polarised): from 17 s (14 atoms, 4×4×4 k-mesh) to 76 s (28 atoms, 32 k-points) on 16 vCPUs, summing to 76 min.", "Our DFT code, PBEsol+U single point, 4 runs (14 atoms, spin-polarised): from 10 s (30 k-points, light settings) to 18 s (48 k-points) on 4 vCPUs (AMD EPYC), summing to 56 s.", "Our DFT code, PBEsol+U single point (14 atoms, 192 k-points, spin-polarised): 19 s on 16 vCPUs (AMD EPYC).", "Our DFT code, PBEsol+U search for the lowest filling of the orbitals, 2 runs (14 atoms, 15 k-points, spin-polarised, light settings): 9 to 63 s each on 4 vCPUs (AMD EPYC).", "Our DFT code, PBEsol+U relaxation (14 atoms, 48 k-points, spin-polarised, 6 steps): 16 s on 16 vCPUs (AMD EPYC).", "Our DFT code, PBEsol+U single point with band energies, 2 runs (14 atoms, 192 k-points, spin-polarised): 18 s (bands at 83 k-points) and 25 s (bands at 171 k-points) on 16 vCPUs (AMD EPYC).", "Our DFT code, PBEsol+U DFPT permittivity and Born charges with their ground state (14 atoms, 48 k-points, further k-points of its own for the field's response, spin-polarised): 2.5 min on 16 vCPUs (Intel Xeon).", "phonopy, phonon spectrum and thermal properties from given force constants (14 atoms): 4 s on 4 vCPUs (AMD EPYC).", "phonopy, phonon density of states from given force constants (14 atoms): 2 s on 4 vCPUs (AMD EPYC).", "phonopy, phonon dispersion from given force constants (14 atoms): 2 s on 4 vCPUs (AMD EPYC).", "Together these used 21 vCPU-hours."]}}